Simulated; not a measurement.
{"formula": "Pr9Ga4", "space_group": "I4/m", "property": "optical response and colour of a metal", "method": {"name": "r²SCAN", "program": "our DFT code", "known_error": "In our tests on 21 metals, its reflectance near 633 nm missed the measured one by 4 percentage points in the median, but by 19 to 28 in copper, TiN and AuAl₂, and in an earlier test by 38 in VN."}, "notes": ["The spectrum is that of independent particles, without local fields or spin–orbit coupling. The free electrons' damping isn't calculated, but taken as 0.1 eV. The transitions between bands are smeared by 0.1 eV, and their lifetimes, which would smooth peaks and dips, are left out.", "A reflectance is a flat surface's at normal incidence, and the colour is that of its mirror reflection in daylight. They and ε are means over polarisations. The film is free-standing and has that mean ε, and the sunlight is AM1.5G. The sphere is far smaller than the wavelength, and a value for a range is a mean over photon energy.", "The 4f electrons of Pr are held in the core, so every transition from or to them is missing.", "The lowest plasmon is taken as the first energy at which ε₁ rises through zero with an ε₂ under 2, or under 5 if that zero is sharp. The strongest peak of energy loss can lie far higher. Over 8 eV ε₁ often grazes zero, so the plasmon can be many eV wide, and another zero could have counted. Its energy hasn't been tested against measurement.", "The remaining notes are on the crystal's structure and ground state.", "Pr is calculated as trivalent, with its 4f electrons held in the core, so their moment and levels are left out. Its PAW file is pslibrary's, regenerated with an added f projector that was set by agreement with VASP."], "structure": {"cell": {"a": 12.21, "c": 5.225}, "sites": [["Pr", "2a", 0, 0, 0], ["Pr", "8h", 0.0928, 0.3698, 0], ["Pr", "8h", 0.3149, 0.6141, 0], ["Ga", "8h", 0.1137, 0.7695, 0]], "relaxed_in": "r²SCAN", "starting_structure": "a calculated one from the Materials Project"}, "values": {"unscreened_plasma_energy_of_free_electrons_eV": 1.94, "least_unscreened_plasma_energy_over_polarisations_eV": 1.71, "polarisation_of_plasmon_and_onset": "across c", "lowest_plasmon_eV": 12.4, "interband_onset_eV": null, "reflectance_percent": {"450 nm": 56, "550 nm": 56, "633 nm": 57, "650 nm": 58}, "permittivity_at_633_nm": {"ε1": -1.8, "ε2": 23}, "interband_ε2": {"0.5 eV": 60, "0.75 eV": 37, "1 eV": 33, "1.25 eV": 33, "1.5 eV": 29, "2 eV": 22, "3 eV": 14, "5 eV": 4.9}, "plasmonic_quality_−ε1/ε2_at_633_nm": 0.08, "colour_CIELAB": {"L*": 80, "a*": 0, "b*": 0, "C*": 0}, "sunlight_absorbed_by_an_opaque_piece_percent": 42, "daylight_through_a_10_nm_film_percent": 21, "width_of_hyperbolic_range_eV": 0.0, "absorption_of_a_small_sphere_in_water_um2_per_um3": {"400 to 700 nm": 15, "700 to 1350 nm": 4.5}, "mean_interband_ε2_from_800_to_2500_nm": 36}, "ground_state": {"method": "r²SCAN", "program": "our DFT code", "energy_above_hull_meV_per_atom": 4, "magnetic_order_without_4f_moments": "none"}, "notes_on_the_results": {"notes": ["The free electrons' plasma energy is 1.94 eV (2.0 across c and 1.7 along c). The plasmon is given for light polarised across c, where the crystal conducts best. That polarisation's ε₁ first rises through zero at 0.80 eV, but with an ε₂ of 35 that is too damped to count as a plasmon. The lowest zero that is sharp, or has little loss, is the plasmon at 12.40 eV.", "For light polarised across c, the ε₂ of the transitions between bands is already over 1 at 0.3 eV, the lowest energy that is looked at, so no onset is given. A clear window, in which it stays under 1 just above the plasmon, is looked for only where the plasmon lies under 5 eV.", "At 633 nm, depending on the polarisation, it reflects 58% across c and 55% along c, a contrast of 3 points.", "The absorption of a small sphere of it in water has no strong, clear peak between 0.5 and 5 eV, but rises to 108 μm² per μm³ by 5 eV. The sphere's plasmon needs ε₁ near −3.5 and a small ε₂.", "From 0.3 eV, the lowest energy that is looked at, to 0.79 eV, ε₁ is negative for one polarisation and positive for another, and that is the widest of several such stretches. But to count as hyperbolic it has to be larger in size than ε₂ in both, and no such range is 0.05 eV wide. Within that stretch it comes nearest at 0.49 eV, where ε is −22 + 71i across c and 16 + 51i along c."]}, "run_times": {"this_property": ["Our DFT code, r²SCAN single point with independent-particle optics (13 atoms, 160 k-points, 150 empty bands): 41 min on 4 vCPUs (AMD EPYC)."]}}